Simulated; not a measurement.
{"material": "amorphous SiO₂/largely crystalline HfO₂ with an oxide layer of 50% Pm and 50% Zr, at 3.6×10¹⁴ cations/cm²", "family": "thinner and thicker dipole layers between amorphous silica and largely crystalline hafnia", "design": {"dopant": "Pm", "codopant": "Zr", "share": 50, "cations": 4}, "added_cations_1e14_per_cm2": {"Pm": 1.81, "Zr": 1.81}, "method": "Learned potentials made this structure. NEP89 quenched the two films, and PET-MAD relaxed them, and then, with every mass set to 25 u, melted the middle of the stack at 5000 K, held it at 3200 K for 4.5 ps, cooled it to 1400 K in 9 ps and then to 100 K, and relaxed it. r²SCAN in our DFT code at 500 eV (PAW, Γ point, dipole correction) then relaxed it for up to 12 steps, towards 0.12 eV/Å. Atoms tagged 0 stayed where the potentials put them, and those tagged 2 moved as one body. The undoped stacks' and crystalline oxides' values were calculated beforehand in our DFT code, with the same PAW files. A threshold shift is the vacuum step of a blank, which is the same stack with a layer of HfO₂, less this stack's. The learned potential is poor for open 4f shells, so it melted La in place of Pm, and only the DFT relaxation tells the two apart. There Pm is trivalent, with its 4f electrons held in the core, so their levels are left out of the gap. The blank's layer has as many cations as this one. What HSE06 adds to the blank is taken from a blank with eight. No cell was tested for whether bonds still join the silica to the hafnia.", "check_against_measurements": "At this dose the method failed its check. With La, Al and Y, mean shifts from the blank were 0.165 V off, where predicting no shift gives 0.166, though the three came out in the measured order. From the stack with no layer, which wasn't the check's zero, they were 0.05 V off. The measured values were interpolated or scaled from other doses, and the other elements and quantities are unchecked at this one. No measured shift was compared for Pm. No measured shift was compared for Zr.", "limits": "There is no silicon channel, gate metal or fixed charge, and the layer was put at the interface by hand. The potentials have no explicit long-range electrostatics. PET-MAD's energies favour large dipoles more than r²SCAN's do, so it probably exaggerates differences between layers. The slab's free faces can set its gap. The melt's height is fixed by an assumed volume for each oxide, which the added thickness mostly repeats.", "note": "This is one small glass. Its step scatters from glass to glass by 0.6 to 1.2 V, depending on the layer, so only the mean of many is a prediction. A state's shares are as our DFT code divides it among the atoms, and another division would give other shares.", "caution": "Some of these results are doubtful; see the notes after them.", "zero_of_the_shifts": "The blank only adds HfO₂ to HfO₂, which should shift nothing, yet its vacuum step lies 0.21 ± 0.05 V from that of the stack with no layer, for an unknown cause. So the zero of these shifts is unsure by about that much, and those from the blank were mostly more negative than the measured ones.", "threshold_shift_of_all_cells_V": {"mean": -0.258, "standard_error": 0.069, "cells": 127, "mean_from_the_stack_with_no_layer": -0.045}, "r2SCAN": {"vacuum_step_hafnia_less_silica_eV": -2.317, "slab_gap_eV": 3.391, "highest_filled_state_shares": {"O": 0.94, "Si": 0.06, "Hf": 0.0, "Pm": 0.0, "Zr": 0.0}, "lowest_empty_state_shares": {"O": 0.4, "Si": 0.0, "Hf": 0.6, "Pm": 0.0, "Zr": 0.0}, "threshold_shift_V": 1.653, "largest_force_left_eV_per_angstrom": 0.083, "dopants": {"Pm": {"effective_coordination_number": 5.23, "oxygen_bond_angstrom": 2.336, "share_of_its_oxygens_on_Si": 0.36, "share_of_its_oxygens_on_Hf": 0.64}, "Zr": {"effective_coordination_number": 5.47, "oxygen_bond_angstrom": 2.071, "share_of_its_oxygens_on_Si": 0.42, "share_of_its_oxygens_on_Hf": 0.75}}, "Si_O_Si_bridges": 42, "oxygens_on_one_Si": 11, "O_O_bonds": 0}, "structure_from_the_learned_potentials": {"cell_angstrom": [10.5, 10.5, 28.0], "elements": "O Si Si O Si Si O O O O O O O O Si Si O Si O O Si O Si O O O O O O O O O Si Si Si Si O Si O O O O O O O O O Si Si Si O O Si O Si Si Si O O Si O Si O O O O O O O O Si O O O O Hf O Hf Hf O O Hf O O Hf O O O O O O O O O Hf O O O O Hf Hf O Hf Hf Hf O O Hf O Hf O O Hf Hf Hf O Hf O Hf Hf O Hf O O O O O O O O O O O O Hf O O Hf O O Hf Hf O O Pm O O O O O O Pm Zr Zr O", "tags": "00111101010010011110101010000111100000111001111110000100010111100000100121211221211121122222111212121221122221222221121211111112212111122221121211111111111", "positions_angstrom": [[3.792, 8.636, 7.736], [7.759, 6.128, 6.003], [8.528, 1.114, 8.8], [8.757, 0.13, 12.598], [10.28, 8.876, 8.884], [1.677, 8.07, 11.164], [2.529, 9.743, 5.807], [4.151, 5.012, 9.899], [0.84, 8.974, 7.61], [9.636, 7.409, 8.944], [9.82, 1.981, 8.138], [0.315, 0.647, 6.118], [0.708, 8.988, 10.258], [5.934, 2.507, 5.712], [5.158, 8.145, 8.477], [8.524, 1.614, 12.008], [6.975, 6.885, 11.285], [3.21, 1.48, 8.936], [4.206, 6.661, 11.993], [5.305, 6.587, 8.095], [0.536, 2.981, 13.512], [7.894, 6.068, 7.614], [3.273, 5.728, 11.033], [7.062, 10.428, 5.666], [4.557, 2.613, 11.932], [6.581, 5.103, 5.554], [7.075, 1.338, 7.864], [5.059, 8.904, 5.429], [7.426, 7.683, 5.594], [5.022, 8.424, 10.041], [1.177, 7.571, 12.611], [8.398, 1.566, 10.364], [7.783, 5.48, 11.32], [0.003, 4.905, 6.141], [1.467, 10.311, 6.891], [2.9, 5.617, 5.936], [6.392, 8.9, 7.734], [5.436, 4.038, 6.02], [2.675, 4.478, 11.827], [2.196, 6.743, 10.356], [6.688, 4.278, 11.413], [0.161, 3.307, 5.988], [8.515, 2.015, 5.815], [5.624, 3.976, 13.863], [0.564, 4.599, 13.668], [8.612, 5.712, 12.72], [2.598, 2.201, 10.239], [9.251, 9.632, 13.781], [5.989, 3.256, 12.481], [7.073, 1.446, 6.246], [10.377, 5.223, 7.74], [4.625, 1.343, 8.444], [3.629, 8.592, 6.1], [8.721, 5.19, 9.996], [6.535, 8.962, 6.095], [9.963, 1.967, 6.518], [4.356, 5.309, 8.359], [1.902, 2.314, 12.785], [9.2, 5.596, 5.42], [2.978, 2.872, 11.705], [3.039, 8.956, 11.624], [4.56, 8.241, 11.568], [9.14, 10.059, 8.808], [1.372, 5.433, 5.468], [4.016, 4.548, 5.348], [2.956, 5.472, 7.561], [5.168, 4.098, 7.635], [2.117, 0.875, 7.965], [9.758, 2.538, 12.558], [3.246, 7.139, 5.528], [9.157, 5.873, 8.593], [7.092, 2.075, 12.616], [4.254, 7.474, 22.651], [9.364, 3.752, 16.989], [0.756, 10.289, 22.607], [7.824, 7.825, 16.321], [4.244, 9.238, 18.95], [0.756, 3.669, 21.117], [4.256, 8.92, 21.129], [3.891, 7.815, 15.17], [6.008, 5.084, 20.635], [2.395, 5.155, 18.415], [5.952, 1.376, 16.967], [7.73, 9.196, 19.064], [4.255, 3.668, 21.119], [6.055, 3.879, 16.988], [0.556, 2.375, 15.006], [6.007, 10.334, 20.645], [0.755, 5.034, 22.592], [7.753, 10.288, 22.606], [7.758, 5.035, 22.592], [2.506, 5.082, 20.636], [9.51, 8.814, 17.108], [0.165, 10.003, 14.389], [4.303, 2.63, 17.433], [7.753, 2.23, 22.647], [9.242, 8.171, 12.996], [7.753, 7.475, 22.65], [9.273, 1.201, 16.874], [6.004, 6.33, 22.222], [10.297, 6.436, 13.835], [4.253, 2.228, 22.65], [0.756, 8.922, 21.132], [0.476, 2.386, 16.968], [9.429, 5.077, 18.472], [2.506, 2.554, 20.834], [9.506, 7.808, 20.84], [7.755, 8.921, 21.13], [9.504, 10.334, 20.65], [7.686, 2.443, 17.362], [6.004, 7.807, 20.839], [2.504, 10.335, 20.647], [9.504, 6.329, 22.222], [9.504, 1.087, 22.231], [2.505, 6.33, 22.222], [6.122, 9.029, 17.013], [0.895, 7.96, 17.167], [0.755, 2.23, 22.646], [9.418, 10.326, 18.512], [6.004, 1.083, 22.228], [3.055, 4.287, 16.748], [2.454, 0.176, 18.537], [7.973, 9.243, 14.761], [7.726, 1.176, 18.857], [0.453, 6.234, 18.084], [0.808, 3.835, 18.817], [0.796, 9.134, 18.988], [9.504, 2.555, 20.836], [4.259, 10.286, 22.603], [2.42, 9.446, 16.859], [4.256, 5.034, 22.592], [5.151, 6.405, 17.322], [0.621, 1.09, 18.588], [4.257, 1.247, 18.873], [6.152, 5.212, 18.489], [9.506, 5.082, 20.634], [6.003, 2.555, 20.835], [7.754, 3.67, 21.117], [2.506, 7.808, 20.839], [7.852, 6.304, 17.99], [6.053, 10.42, 18.538], [2.505, 1.085, 22.229], [7.724, 3.84, 18.996], [0.755, 7.475, 22.651], [2.259, 9.187, 14.212], [9.144, 6.636, 15.436], [2.709, 7.039, 17.907], [6.567, 6.902, 14.852], [5.574, 8.804, 12.653], [1.126, 7.414, 15.252], [2.524, 1.707, 17.05], [4.608, 5.535, 15.052], [4.235, 8.192, 17.08], [7.233, 7.669, 13.146], [4.259, 4.082, 18.983]]}, "structure_after_r2SCAN": {"cell_angstrom": [10.5, 10.5, 28.0], "elements": "O Si Si O Si Si O O O O O O O O Si Si O Si O O Si O Si O O O O O O O O O Si Si Si Si O Si O O O O O O O O O Si Si Si O O Si O Si Si Si O O Si O Si O O O O O O O O Si O O O O Hf O Hf Hf O O Hf O O Hf O O O O O O O O O Hf O O O O Hf Hf O Hf Hf Hf O O Hf O Hf O O Hf Hf Hf O Hf O Hf Hf O Hf O O O O O O O O O O O O Hf O O Hf O O Hf Hf O O Pm O O O O O O Pm Zr Zr O", "tags": "00111101010010011110101010000111100000111001111110000100010111100000100121211221211121122222111212121221122221222221121211111112212111122221121211111111111", "positions_angstrom": [[3.792, 8.636, 7.736], [7.759, 6.128, 6.003], [8.512, 1.095, 8.751], [8.63, 0.049, 12.498], [10.257, 8.876, 8.847], [1.601, 8.029, 11.075], [2.529, 9.743, 5.807], [4.139, 5.002, 9.895], [0.84, 8.974, 7.61], [9.63, 7.403, 8.957], [9.82, 1.981, 8.138], [0.315, 0.647, 6.118], [0.674, 9.014, 10.218], [5.934, 2.507, 5.712], [5.158, 8.145, 8.477], [8.389, 1.526, 11.913], [6.829, 6.753, 11.116], [3.205, 1.536, 8.881], [4.137, 6.669, 11.974], [5.305, 6.587, 8.095], [0.394, 2.92, 13.289], [7.894, 6.068, 7.614], [3.24, 5.721, 11.001], [7.062, 10.428, 5.666], [4.454, 2.478, 11.796], [6.581, 5.103, 5.554], [7.075, 1.338, 7.864], [5.059, 8.904, 5.429], [7.426, 7.683, 5.594], [4.94, 8.447, 10.028], [1.027, 7.474, 12.465], [8.275, 1.498, 10.294], [7.65, 5.356, 11.187], [0.003, 4.905, 6.141], [1.467, 10.311, 6.891], [2.9, 5.617, 5.936], [6.392, 8.9, 7.734], [5.436, 4.038, 6.02], [2.676, 4.481, 11.837], [2.182, 6.729, 10.277], [6.608, 4.111, 11.203], [0.161, 3.307, 5.988], [8.515, 2.015, 5.815], [5.469, 3.949, 13.629], [0.412, 4.529, 13.443], [8.383, 5.589, 12.638], [2.521, 2.346, 10.09], [9.065, 9.504, 13.649], [5.877, 3.157, 12.31], [7.073, 1.446, 6.246], [10.377, 5.223, 7.74], [4.625, 1.343, 8.444], [3.629, 8.592, 6.1], [8.718, 5.138, 9.961], [6.535, 8.962, 6.095], [9.963, 1.967, 6.518], [4.356, 5.309, 8.359], [1.79, 2.282, 12.62], [9.2, 5.596, 5.42], [2.9, 2.872, 11.598], [2.929, 8.924, 11.638], [4.466, 8.252, 11.542], [9.122, 10.044, 8.74], [1.372, 5.433, 5.468], [4.016, 4.548, 5.348], [2.956, 5.472, 7.561], [5.168, 4.098, 7.635], [2.117, 0.875, 7.965], [9.629, 2.476, 12.358], [3.246, 7.139, 5.528], [9.157, 5.873, 8.593], [6.976, 1.989, 12.569], [3.931, 7.321, 22.298], [9.035, 3.621, 16.636], [0.433, 10.135, 22.253], [7.535, 7.688, 16.139], [3.921, 9.111, 18.619], [0.433, 3.515, 20.763], [3.933, 8.767, 20.776], [3.64, 7.627, 14.87], [5.685, 4.93, 20.281], [2.088, 5.022, 18.06], [5.624, 1.257, 16.613], [7.402, 9.043, 18.703], [3.932, 3.514, 20.765], [5.73, 3.778, 16.624], [0.343, 2.284, 14.76], [5.685, 10.18, 20.291], [0.432, 4.88, 22.238], [7.43, 10.134, 22.252], [7.435, 4.881, 22.238], [2.183, 4.929, 20.282], [9.229, 8.696, 16.845], [-0.04, 9.831, 14.319], [3.982, 2.499, 17.076], [7.43, 2.077, 22.294], [9.079, 8.057, 12.824], [7.43, 7.321, 22.297], [8.957, 1.072, 16.542], [5.682, 6.176, 21.868], [10.101, 6.327, 13.67], [3.93, 2.075, 22.296], [0.433, 8.768, 20.778], [0.155, 2.256, 16.691], [9.113, 4.933, 18.112], [2.183, 2.4, 20.481], [9.183, 7.654, 20.486], [7.432, 8.768, 20.777], [9.181, 10.18, 20.296], [7.364, 2.308, 16.984], [5.682, 7.654, 20.485], [2.182, 10.181, 20.294], [9.182, 6.175, 21.868], [9.181, 0.933, 21.877], [2.182, 6.176, 21.868], [5.782, 8.924, 16.685], [0.581, 7.817, 16.891], [0.432, 2.077, 22.293], [9.098, 10.217, 18.175], [5.682, 0.929, 21.875], [2.801, 4.207, 16.387], [2.152, 0.038, 18.197], [7.752, 9.082, 14.567], [7.397, 1.042, 18.492], [0.158, 6.077, 17.777], [0.493, 3.68, 18.454], [0.513, 9.002, 18.661], [9.181, 2.402, 20.482], [3.936, 10.133, 22.25], [2.137, 9.308, 16.516], [3.933, 4.88, 22.238], [4.848, 6.282, 17.06], [0.308, 0.944, 18.279], [3.953, 1.12, 18.528], [5.837, 5.05, 18.167], [9.183, 4.929, 20.281], [5.68, 2.401, 20.482], [7.431, 3.516, 20.764], [2.183, 7.655, 20.486], [7.531, 6.164, 17.731], [5.721, 10.304, 18.188], [2.182, 0.931, 21.876], [7.41, 3.68, 18.641], [0.432, 7.321, 22.297], [1.999, 8.976, 14.028], [8.932, 6.535, 15.28], [2.402, 6.914, 17.637], [6.342, 6.75, 14.691], [5.52, 8.788, 12.589], [0.928, 7.232, 15.023], [2.205, 1.59, 16.75], [4.44, 5.418, 14.847], [3.926, 8.048, 16.769], [7.078, 7.517, 12.995], [3.94, 3.921, 18.639]]}, "notes_on_the_results": {"known_limit": "Where our DFT code holds a lanthanide's 4f shell in the core, it uses pslibrary's PAW files with an added f projector. That projector was set by agreement with VASP, so a repeat in VASP isn't wholly independent. "}, "run_times": ["melt and quench of 2 cells with the learned potential PET-MAD, 64 runs (155 atoms): 2,363 to 4,359 s each on 4 vCPUs (AMD EPYC, Intel Xeon).", "r²SCAN relaxation in our DFT code, 127 runs (155 atoms): 109 to 729 s each on 16 vCPUs (AMD EPYC, Intel Xeon).", "HSE06 single point in our DFT code, 4 runs (155 atoms): 402 to 594 s each on 16 vCPUs (AMD EPYC)."]}